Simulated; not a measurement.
{"formula": "Ba3Tb2O5Cl2", "space_group": "I4/mmm", "property": "refractive index and optical absorption", "method": {"name": "r²SCAN by independent particles, moved to HSE06's gap, without excitons, local fields, phonons or spin–orbit coupling", "program": "our DFT code"}, "notes": ["The 4f electrons of Tb are held in the core, so every transition from or to them is missing, and the real crystal can absorb light below these onsets.", "Coordinates of k are in the reciprocal axes of the conventional cell.", "The remaining notes are on the crystal's structure and ground state.", "Tb is calculated as trivalent, with its 4f electrons held in the core, so their moment and levels are left out. Its PAW file is pslibrary's, regenerated with an added f projector that was set by agreement with VASP.", "Tb's filled 4f level can really lie above the anions' bands, and narrow the gap greatly.", "The gap in r²SCAN is usually too narrow, unless a real 4f level lies inside it."], "structure": {"cell": {"a": 4.444, "c": 24.975}, "sites": [["Ba", "2a", 0, 0, 0], ["Ba", "4e", 0, 0, 0.162], ["Tb", "4e", 0, 0, 0.4141], ["O", "2b", 0, 0, 0.5], ["O", "8g", 0, 0.5, 0.0975], ["Cl", "4e", 0, 0, 0.2944]], "relaxed_in": "r²SCAN", "starting_structure": "a calculated one from the Open Quantum Materials Database"}, "values": {"refractive_index_at_long_wavelengths": 1.87, "electronic_permittivity": 3.51, "refractive_index_at_589_nm": 1.9, "refractive_index_at_589_nm_by_polarisation": {"across c": 1.9, "along c": 1.91}, "birefringence_at_long_wavelengths": 0.003, "birefringence_at_589_nm": 0.003, "abbe_number": 41, "onset_of_direct_absorption_at_1_per_μm_eV": 5.77, "onset_above_band_gap_eV": 0.77, "onset_of_direct_absorption_at_10_per_μm_eV": 6.26, "direct_absorption_at_589_nm_per_μm": 0, "efficiency_of_an_ideal_solar_cell_0.5_μm_thick_by_direct_absorption_percent": 0.0}, "ground_state": {"method": "r²SCAN", "program": "our DFT code", "energy_above_hull_meV_per_atom": 6, "magnetic_order_without_4f_moments": "none"}, "notes_on_the_results": {"notes": ["Every transition is moved up by 0.99 eV, which makes the least direct gap 5.01 eV, as in HSE06. That is also its band gap, to within 0.02 eV.", "The transition across r²SCAN's least direct gap, at the zone-boundary point k = (0, 0, 1), is forbidden or nearly so: its Kane energy 2|p|²/m is under 0.01 eV. The first transition at that point whose mean Kane energy is 1 eV or more lies 0.78 eV higher.", "Direct absorption that is under 1 per μm, but can still matter in a thick piece, begins at the least direct gap of 5.01 eV.", "Some polarisation reaches 1 per μm at 5.76 eV, and at 6.01 eV all of them do, a spread of 0.24 eV. By axis, it is first reached at 5.76 eV across c and 6.01 eV along c.", "Up to 12 eV, the mean ε₂, smoothed, has peaks of 5.4 at 7.1 eV and 5.6 at 9.3 eV.", "The onsets share the error of HSE06's gap. In our tests on crystals other than halides to which it gave 4 to 6 eV, HSE06 missed 14 measured band gaps by 0.4 eV on average, nearly always too narrow, and 28 edges of absorption by as much, either way."], "on_the_method": {"known_error": "We have no test with 4f electrons held in the core, and in our tests on 54 other crystals with direct gaps over 1.2 eV, it missed the refractive index measured below the gap by 3% on average."}}, "run_times": {"this_property": ["Our DFT code, HSE06 single point with band energies (12 atoms, 25 k-points, bands at 4 k-points): 57 s on 16 vCPUs (AMD EPYC).", "Our DFT code, r²SCAN single point with independent-particle optics, 2 runs (12 atoms, 100 k-points): 13 s (1 k-point for the optics, 51 empty bands) and 4.9 min (73 empty bands) on 4 vCPUs (AMD EPYC).", "Together these used 36 vCPU-minutes."]}}